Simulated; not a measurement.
{"reaction": "AlBr3(CO) → AlBr3 + CO", "what": "Loss of CO from tribromo(carbonyl)aluminium as a neutral molecule, in the gas", "ligands": {"CO": "carbonyl"}, "about": "Each species is calculated as one uncharged molecule in vacuum, in its lowest form found, whatever its form in a real solid, liquid or vapour. Molecules are chosen to fill series, and some have never been made.", "series": ["Loss of CO from MBr3(CO) as a neutral molecule, in the gas", "Loss of L from AlBr3L as a neutral molecule, in the gas", "Loss of CO from Al(CO)Z3 as a neutral molecule, in the gas"], "method": {"program": "The DFT code, in Gaussian basis sets, with all electrons and scalar relativity (X2C).", "structures": "Shapes, conformers and spins were searched with the learned potential OrbMol-v2. The lowest few of each spin were then relaxed in PBE0-D3(BJ), which also gave the harmonic vibrations. That used x2c-TZVPPall on C and H, and the energies' basis on other atoms.", "energies": "Single points on those structures, each with a search for lower electronic states, in x2c-TZVPPall (quadruple zeta from K on) with added diffuse functions, and with no counterpoise correction. Open shells are unrestricted, and so is a singlet where that lowers it. Each species has the spin that is lowest in ωB97M-V, which is the main method. ωB97M(2) is a double hybrid.", "CCSD(T)": "On restricted Hartree–Fock orbitals, in x2c-TZVPPall, plus MP2's change on going to x2c-QZVPPall with added diffuse functions. Hf to Hg instead have cc-pwCVTZ-PP and cc-pwCVQZ-PP, with core potentials. The valence is correlated, with any shells just under it, and the rest is frozen. It isn't extrapolated to a complete basis.", "thermal_terms": "An ideal gas at 1 bar, of rigid rotors with PBE0-D3(BJ)'s unscaled harmonic vibrations. The entropy of modes under about 100 cm⁻¹ is damped by Grimme's formula. Only one conformer counts, so entropies and free energies of floppy molecules are rough. All the methods share these terms, and the spin–orbit shift.", "charges_and_bond_orders": "Intrinsic charges and spin populations come from the DFT code's own form of intrinsic atomic orbitals, and bond orders are Wiberg–Mayer indices in similar orbitals.", "spin_orbit_coupling": "Only degenerate radicals' first-order lowering is counted, from their PBE0 orbitals, or for a free atom from the DFT code's built-in PBE atom."}, "check_against_measurements": "On 25 measured binding enthalpies of neutral ligands (mostly CO on transition metals, and amines and ethers on group 13), ωB97M-V is off by a mean of 13 kJ/mol (12%), and misses the marks that were set beforehand. Its changes between like molecules are 52% off, and 23 of the 27 clear ones have the right sign. The other methods' mean errors are PBE0-D3(BJ) 14% (a miss), r²SCAN-D4 17% (a miss), ωB97M(2) 27% (a miss), CCSD(T) 9.9% on 18. CCSD(T)'s leaves out 2 cases with a free Cu atom or opposed spins, withheld by a rule made after this check showed that such values can be far off.", "check_of_the_search": "Of 139 random reactions that were searched again, with 2.5 times the effort and other random starts, 0 of 263 species and 2 of 32 saddles came out over 4 kJ/mol lower. The largest fall in a barrier was 41 kJ/mol (13%). The reaction enthalpies moved by a mean of 0.1 kJ/mol (0.04%). That leaves out 1 whose repeat hadn't ended.", "products_less_reactants": {"enthalpy_at_298_K_kJ_per_mol": {"ωB97M-V": 41.7, "PBE0-D3(BJ)": 53.2, "r²SCAN-D4": 55.0, "ωB97M(2)": 44.5, "CCSD(T)": 42.5}, "agreement": "The 5 values agree on its sign. They span 13 kJ/mol, or 32% of ωB97M-V's.", "its_parts_kJ_per_mol": {"ωB97M-V electronic energy": 47.0, "spin–orbit shift": 0.0, "PBE0-D3(BJ) zero-point energy": -6.1, "heating to 298 K": 0.8}, "PBE0-D3(BJ)_entropy_at_298_K_J_per_mol_K": 137, "ωB97M-V_Gibbs_energy_at_1_bar_kJ_per_mol": {"298 K": 1, "500 K": -29, "700 K": -58}, "D3(BJ)_dispersion's_part_of_PBE0's_value_kJ_per_mol": 8.1}, "the_broken_bond_in_PBE0-D3(BJ)": {"ligand": "CO", "distances_Å": {"Al–C": 2.155}, "bond_order": 0.46, "relaxed_force_constant_N_per_m": 68, "ligand's_intrinsic_charge_e": 0.21, "ligand's_Bader_charge_e": -0.05, "electronic_energy_to_part_the_unrelaxed_fragments_kJ_per_mol": 69, "their_relaxation_afterwards_kJ_per_mol": {"the rest": -11, "the ligand": 0}}, "ceilings_on_the_rate": {"method": "A rough ceiling, as no path was searched: the equilibrium constant, times the rate at which the two products would rejoin if every collision of hard spheres 5 Å across did so, and at most kT/h. A barrier to rejoining, a change of spin or the need to line up makes the real rate lower, perhaps by powers of ten. It's the forward rate alone, in the high-pressure limit, so a small molecule at a reactor's pressure can be far slower, and a surface far faster. The rates aren't checked against measurements, and an error of 10 kJ/mol changes one 8-fold at 300 °C. The methods share their entropies, whose error can be tenfold too, and isn't in the spread.", "200 °C": {"log10_of_the_rate_per_s": {"ωB97M-V": 12.6, "PBE0-D3(BJ)": 11.4, "r²SCAN-D4": 11.2, "ωB97M(2)": 12.3, "CCSD(T)": 12.5}, "spread_across_methods_in_powers_of_ten": 1.5, "in_ωB97M-V": {"set_by": "the products' parting", "ΔH_kJ_per_mol": 40, "log10_of_the_prefactor_of_exp(−ΔH/RT)_per_s": 17.0}}, "300 °C": {"log10_of_the_rate_per_s": {"ωB97M-V": 13.1, "PBE0-D3(BJ)": 12.4, "r²SCAN-D4": 12.2, "ωB97M(2)": 13.1, "CCSD(T)": 13.1}, "spread_across_methods_in_powers_of_ten": 0.9, "at the cap that kT/h sets": ["ωB97M-V", "ωB97M(2)", "CCSD(T)"]}, "400 °C": {"log10_of_the_rate_per_s": {"ωB97M-V": 13.1, "PBE0-D3(BJ)": 13.1, "r²SCAN-D4": 13.0, "ωB97M(2)": 13.1, "CCSD(T)": 13.1}, "spread_across_methods_in_powers_of_ten": 0.2, "at the cap that kT/h sets": ["ωB97M-V", "ωB97M(2)", "CCSD(T)"]}}, "species": [{"species": "AlBr3(CO)", "name": "tribromo(carbonyl)aluminium", "formula": "CAlBr3O", "spin": "singlet", "starts_relaxed": {"by the learned potential": 32, "by DFT, until clearly higher": 4}, "in_PBE0-D3(BJ)": {"bonds_to_the_centre": [{"ligand": "Br", "count": 3, "distances_Å": {"Al–Br": 2.251}, "bond_order": 0.91, "relaxed_force_constant_N_per_m": 201, "ligand's_intrinsic_charge_e": -0.31}, {"ligand": "CO", "count": 1, "distances_Å": {"Al–C": 2.155}, "bond_order": 0.46, "relaxed_force_constant_N_per_m": 68, "ligand's_intrinsic_charge_e": 0.21}], "angles_degrees": {"Br–Al–Br": [118], "Br–Al–C": [97]}, "centre's_charge_e": {"intrinsic": 0.72, "Bader": 2.36}, "dipole_moment_D": 2.69, "highest_filled_level_eV": -8.32, "orbital_gap_eV": 5.54, "zero_point_energy_kJ_per_mol": 29.0, "entropy_at_298_K_J_per_mol_K": 405, "strongest_harmonic_infrared_bands_[cm⁻¹,km/mol]": [[132, 12], [313, 23], [332, 6], [482, 242], [2297, 183]], "atoms_Å": "Al 0.000 0.000 0.000; Br 0.069 -2.241 0.201; Br -0.427 0.882 -2.027; Br 1.136 1.244 1.492; C -1.963 0.290 0.842; O -2.979 0.441 1.278"}}, {"species": "AlBr3", "name": "aluminium tribromide", "formula": "AlBr3", "spin": "singlet", "starts_relaxed": {"by the learned potential": 16, "by DFT, until clearly higher": 3}, "in_PBE0-D3(BJ)": {"bonds_to_the_centre": [{"ligand": "Br", "count": 3, "distances_Å": {"Al–Br": 2.225}, "bond_order": 1.03, "relaxed_force_constant_N_per_m": 229, "ligand's_intrinsic_charge_e": -0.27}], "angles_degrees": {"Br–Al–Br": [120]}, "centre's_charge_e": {"intrinsic": 0.82, "Bader": 2.31}, "dipole_moment_D": 0.0, "highest_filled_level_eV": -8.61, "orbital_gap_eV": 6.89, "zero_point_energy_kJ_per_mol": 9.5, "entropy_at_298_K_J_per_mol_K": 345, "strongest_harmonic_infrared_bands_[cm⁻¹,km/mol]": [[170, 15], [507, 283]], "atoms_Å": "Al 0.000 0.000 0.000; Br 0.593 -1.362 -1.656; Br -0.031 2.201 -0.326; Br -0.561 -0.838 1.983"}}, {"species": "CO", "name": "carbon monoxide", "formula": "CO", "smiles": "[C-]#[O+]", "spin": "singlet"}], "run_times": ["search over shapes, conformers and spins, with the learned potential OrbMol-v2, 3 runs (2 to 6 atoms): 11 to 32 s each on 4 vCPUs (AMD EPYC, Intel Xeon).", "PBE0-D3(BJ) relaxations and vibrations, in the DFT code, 3 runs (2 to 6 atoms): 6 to 631 s each on 4 vCPUs (AMD EPYC).", "single points in four functionals, with PBE0's charges and bond orders, in the DFT code, 3 runs (2 to 6 atoms): 9 to 101 s each on 4 vCPUs (AMD EPYC).", "CCSD(T) in a triple-zeta basis, and MP2 in a quadruple-zeta one, in the DFT code (6 atoms): 62 s on 16 vCPUs (AMD EPYC).", "CCSD(T) in a triple-zeta basis, and MP2 in a quadruple-zeta one, in the DFT code (4 atoms): 26 s on 8 vCPUs (AMD EPYC).", "CCSD(T) in a triple-zeta basis, and MP2 in a quadruple-zeta one, in the DFT code (2 atoms): 3 s on 4 vCPUs (AMD EPYC).", "PBE0-D3(BJ) single points of the two unrelaxed fragments, in the DFT code (4 atoms): 13 s on 4 vCPUs (AMD EPYC)."]}